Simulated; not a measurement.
{"title": "On amorphous HfF₄, Al(C₂H₅)₃ hands one C₂H₅ to one Hf atom, and leaves with one of the surface's halogen atoms", "sort": "barrier of a ligand exchange", "process": "A model of a step in thermal atomic layer etching. Materials and reagents are varied systematically, so this pair needn't be a known or workable etch.", "equation": "F* + Al(C₂H₅)₃ → C₂H₅* + AlF(C₂H₅)₂", "notation": "A star marks what is bound to the surface. Each gas is the one written molecule, though some would condense or form dimers, as those of Al and Ga do strongly.", "surface": "amorphous HfF₄. The reacting atom is one of the top Hf atoms, chosen for its low coordination. It starts with 6 F as neighbours, of which 2 F are terminal. Only paths that hand the ligand to that atom were searched.", "series": [{"series": "On fluorides and fluorinated surfaces, Al(C₂H₅)₃ hands one C₂H₅ to a metal atom, and leaves with one of the surface's halogen atoms", "what_changes": "the surface", "here": "amorphous HfF₄"}, {"series": "On surfaces of HfF₄, Al(C₂H₅)₃ hands one C₂H₅ to a metal atom, and leaves with one of the surface's halogen atoms", "what_changes": "the face or the site", "here": "amorphous HfF₄"}, {"series": "On amorphous HfF₄, AlL₃ hands one L to one Hf atom, and leaves with one of the surface's halogen atoms", "what_changes": "the ligand L", "here": "C₂H₅"}], "method": {"slab": "The slab is the lowest of 16 melts that were quenched within about 25 ps by the learned potential PET-MAD with D3(BJ). Both its sides were relaxed in r²SCAN+rVV10 before its lowest atoms were held. For this record DFT relaxed all but the 41 held atoms of the slab's 105 (Hf₂₁F₈₄), in a periodic cell of 11.80 by 11.80 Å at 90° (1.39 nm²) that is 27.5 Å high.", "dft": "Plane-wave PAW DFT, with a cutoff of 570 eV (around which the plane waves fade out), the Γ point alone, Gaussian smearing of 0.02 eV and a dipole correction. Each gas is one molecule in a box, at the same cutoff. Structures were converged on r²SCAN+rVV10's own forces, to 0.03 eV/Å unless a doubt says otherwise, by our optimiser, in which a learned potential only chooses the next point. Each energy is then a single point with a search for lower electronic states, magnetic ones included. The values in HSE06-D3(BJ), rev-vdW-DF2, RPBE and ωB97M-V are such single points on r²SCAN+rVV10's structures, and not those methods' own minima or saddles. RPBE has no dispersion term, so can put a state that dispersion binds, as it does a large adsorbed molecule, far too high.", "search": "Paths were searched with the potential PET-MAD (PET-MAD-S 1.6, learned from r²SCAN without spin), with D3(BJ) added. From 42 choices of reacting atoms it relaxed 224 poses with the bonds half made, tried to climb from 44 of them to saddles, and drove the bonds from 52 other starts, and found 51 paths, repeats included. The choices were of these sorts: Al goes to a terminal F of the same Hf atom; Al goes to a bridging F of the same Hf atom; Al goes to a bridging F that isn't bonded to that Hf atom; Al goes to a terminal F that isn't bonded to that Hf atom. 5 of the lowest paths were then tried in the DFT run that gave the path that was first chosen. Each saddle has a negative curvature in DFT, and was followed down on both sides. A lower path, or another reaction altogether, may exist. Any barrier between the gas and the path's start wasn't searched for in DFT. Where a path's products lie above its saddle, it was ranked mostly by their energy in the potential. The potential also searched for deeper bound states, from about 30 starts in which the ligand had already passed.", "zero_point_terms": "They are harmonic, from the vibrations of 14 atoms at and around the reacting bonds, with all the others held. None is given for a value whose free molecule isn't wholly among those atoms.", "warnings": "The optimiser's points go through the program's interface for dynamics, which can warn of a trajectory's energy whenever the search jumps to an unrelated structure. A real change of electronic state at a given structure shows against its single point, and is then listed as a doubt."}, "known_errors": ["This sort missed our check against the temperatures at which chlorosilanes begin to exchange Cl for F on fluoride powders, which tests only an order. Over 14 cases, the path's highest point over the free reagent in r²SCAN+rVV10 put 16 of 22 like pairs (73%) in the measured order, where the mark was 75% and chance gives 50%. No other reagent or sort of surface was tested. Si(CH₃)₄, which doesn't react, lay above SiCl₄ on 5 of the 5 fluorides that have both values, where the mark was 5 of 6. No single step's measured barrier was found.", "A search with twice the effort and another seed led DFT to a highest saddle or a product over 0.1 eV lower in 8 of 28 repeated cases (by up to 1.19 eV), and to another sort of outcome in 3. On bare oxides alone, it found a lower one in 4 of 7. A finer k-mesh changed 14 cases' energies by 0.003 eV on average (0.4% of their mean size), and by at most 0.01.", "Molecules and crystals passed our check of the changes between like cases, against measured or tabulated enthalpies, which include the vibrations that these energies lack. r²SCAN+rVV10's mean errors, with their shares of the enthalpies' mean size, were 0.17 eV (5%) for 19 sublimations of halides, 0.10 eV (9%) for 13 gaseous dimers and adducts, 0.31 eV (33%) for 9 gas reactions that each exchange two to four F for Cl (half of it from InF₃ alone) and 0.33 eV (35%) for 4 reactions that form gaseous acetylacetonates. In the first two groups its values mostly lie above the enthalpies. On r²SCAN+rVV10's structures the four shares were 4, 8, 50 and 52% in HSE06-D3(BJ); 11, 10, 39 and 46% in rev-vdW-DF2; 43, 42, 41 and 53% in RPBE; 4, 5, 35 and 24% in ωB97M-V.", "Energies are electronic ones, extrapolated to no smearing, with no zero-point, thermal or entropy terms and no spin–orbit coupling. They hold for this slab and coverage, and the slab's size wasn't varied for this case."], "doubts": ["An amorphous surface has many unlike sites, and this is one site of one small model.", "Some of these results are doubtful; see the notes after them."], "reacting_bonds": {"site_and_mechanism": "Al goes to a terminal F of the same Hf atom", "bonds_to_form": ["C114–Hf101", "Al106–F58"], "bonds_to_break": ["Al106–C114"], "bonds_free_to_break_or_stay": ["F58–Hf101"]}, "outcome": "One saddle was found on the path. This path's largest rise is from the path's end to the products apart. Off this path, a larger rise is the leaving molecule's desorption (with any later settling of the surface), after the exchange, from the most strongly bound state that a separate search found. ", "values": [{"quantity": "barrier", "definition": "The energy of the saddle less that of the path's start.", "eV": {"r²SCAN+rVV10": 0.08, "HSE06-D3(BJ)": 0.07, "rev-vdW-DF2": 0.07, "RPBE": 0.0, "ωB97M-V": 0.05}, "agreement": "The slab's 4 methods with dispersion span 0.03 eV.", "zero_point_term_to_add_eV": {"r²SCAN+rVV10": -0.01}}, {"quantity": "saddle's energy from the gas", "definition": "The energy of the saddle less that of the reactants apart. It's negative where the saddle lies below the gas's level.", "eV": {"r²SCAN+rVV10": -1.47, "HSE06-D3(BJ)": -1.45, "rev-vdW-DF2": -1.17, "RPBE": 0.0, "ωB97M-V": -1.44}, "agreement": "The slab's 4 methods with dispersion agree on the sign, and span 0.30 eV, or 20% of r²SCAN+rVV10's value."}, {"quantity": "reverse barrier", "definition": "The energy of the saddle less that of the path's end.", "eV": {"r²SCAN+rVV10": 0.38, "HSE06-D3(BJ)": 0.42, "rev-vdW-DF2": 0.38, "RPBE": 0.36, "ωB97M-V": 0.39}, "agreement": "The slab's 4 methods with dispersion span 0.04 eV, or 11% of r²SCAN+rVV10's value.", "zero_point_term_to_add_eV": {"r²SCAN+rVV10": -0.01}}, {"quantity": "largest rise", "definition": "Each method's own largest rise from one state to a later one, between the reactants and the products, among the path's states that it calculated. In r²SCAN+rVV10 it's from the path's end to the products apart.", "eV": {"r²SCAN+rVV10": 2.03, "HSE06-D3(BJ)": 1.98, "rev-vdW-DF2": 1.68, "RPBE": 0.5, "ωB97M-V": 2.01}, "agreement": "The slab's 4 methods with dispersion span 0.35 eV, or 17% of r²SCAN+rVV10's value."}, {"quantity": "adsorption energy", "definition": "The energy of the path's start less that of the reactants apart. It's negative where the gas binds. That state is a chemically bound adduct, with Al106–F58 formed. Only places near the reacting sites were searched.", "eV": {"r²SCAN+rVV10": -1.55, "HSE06-D3(BJ)": -1.52, "rev-vdW-DF2": -1.24, "RPBE": 0.0, "ωB97M-V": -1.49}, "agreement": "The slab's 4 methods with dispersion agree on the sign, and span 0.31 eV, or 20% of r²SCAN+rVV10's value."}, {"quantity": "reaction energy", "definition": "The energy of the products apart less that of the reactants apart. It's negative where the step releases energy. The surface after was relaxed from this path's end, and may not be in its lowest form.", "eV": {"r²SCAN+rVV10": 0.18, "HSE06-D3(BJ)": 0.12, "rev-vdW-DF2": 0.13, "RPBE": 0.13, "ωB97M-V": 0.17}, "agreement": "The slab's 4 methods with dispersion agree on the sign, and span 0.06 eV, or 33% of r²SCAN+rVV10's value. RPBE, without dispersion, has the same sign as r²SCAN+rVV10."}, {"quantity": "reaction energy before anything leaves", "definition": "The energy of the path's end less that of the reactants apart.", "eV": {"r²SCAN+rVV10": -1.85, "HSE06-D3(BJ)": -1.87, "rev-vdW-DF2": -1.55, "RPBE": -0.37, "ωB97M-V": -1.84}, "agreement": "The slab's 4 methods with dispersion agree on the sign, and span 0.32 eV, or 17% of r²SCAN+rVV10's value. RPBE, without dispersion, has the same sign as r²SCAN+rVV10."}, {"quantity": "desorption energy of what leaves", "definition": "The energy of the products apart less that of the path's end. It includes the surface's relaxation afterwards, and no barrier to it was searched for.", "eV": {"r²SCAN+rVV10": 2.03, "HSE06-D3(BJ)": 1.98, "rev-vdW-DF2": 1.68, "RPBE": 0.5, "ωB97M-V": 2.01}, "agreement": "The slab's 4 methods with dispersion agree on the sign, and span 0.35 eV, or 17% of r²SCAN+rVV10's value. RPBE, without dispersion, has the same sign as r²SCAN+rVV10."}, {"quantity": "reaction energy once the surface has settled", "definition": "The same equation's energy, with the surface after in the lowest form that a separate search found for the ligand on that atom. It was relaxed by DFT, at a cutoff of 570 eV throughout, and no path to it was calculated. This record's doubts don't cover that form. r²SCAN+rVV10 chose that product, and in RPBE the path's own is lower.", "eV": {"r²SCAN+rVV10": -0.02, "rev-vdW-DF2": 0.07, "RPBE": 0.47, "HSE06-D3(BJ)": 0.03, "ωB97M-V": 0.02}, "agreement": "The slab's 4 methods with dispersion lie on both sides of zero, and span 0.09 eV."}, {"quantity": "energy of the deepest bound state that a separate search found", "definition": "From the reactants apart. The potential proposed it, and DFT relaxed it. The way into it wasn't calculated. In it the exchange is done, and the molecule that is to leave is still adsorbed. It has the bonds F36–Al106 1.86, F58–Hf101 2.08, F58–Al106 1.79, Hf101–C114 2.21, Al106–C107 1.94 and Al106–C121 1.95 Å.", "eV": {"r²SCAN+rVV10": -2.02, "HSE06-D3(BJ)": -1.95, "rev-vdW-DF2": -1.65, "RPBE": -0.35, "ωB97M-V": -1.99}, "agreement": "The slab's 4 methods with dispersion agree on the sign, and span 0.37 eV, or 18% of r²SCAN+rVV10's value. RPBE, without dispersion, has the same sign as r²SCAN+rVV10."}, {"quantity": "rise from that state", "definition": "The energy of the leaving gas and the surface after the step, less that state's. It is the leaving molecule's desorption (with any later settling of the surface), after the exchange, from the most strongly bound state that a separate search found. It matters only if the molecule reaches that state. The other values count from the path's own states.", "eV": {"r²SCAN+rVV10": 2.2, "HSE06-D3(BJ)": 2.07, "rev-vdW-DF2": 1.78, "RPBE": 0.48, "ωB97M-V": 2.16}, "agreement": "The slab's 4 methods with dispersion span 0.42 eV, or 19% of r²SCAN+rVV10's value."}], "notes": ["The bond Al106–F58 is already made at the path's start, so the reagent is chemically bound there, and any barrier to that bond's forming is unknown.", "No rate is given, since the barrier or the vibrations that were calculated don't support one."], "states": {"about": "All of these are r²SCAN+rVV10's, unless a key names another method. An atom's number is its place in the cell, and a bonded neighbour is any atom within about 1.3 times the sum of the covalent radii, which at a saddle can be a mere contact. Energies count from the surface before the step, with any arriving gas far away. An imaginary wavenumber is from DFT's curvature along a direction that the optimiser's model gave, so its size is a lower limit. Stiff vibrations are the harmonic ones above 1300 cm⁻¹, of the atoms around the reacting bonds alone. A slab's gap and edges are those of the whole thin slab at its k-points, surface states and underside included, so they aren't the material's own. Where a molecule has no bound empty level, its LUMO is a state of its box. The dipole is the whole cell's, and is positive where its positive end is on top.", "in_order": [{"state": "the surface before the step", "is": "a minimum", "lengths_Å": {"F58–Hf101": 1.88}, "bonded_neighbours_Å": {"F58": "Hf101 1.88", "Hf101": "F58 1.88, F29 1.88, F81 2.06, F43 2.08, F40 2.08, F64 2.14"}, "bader_charges_e": {"F58": -0.68, "Hf101": 2.89}, "gap_eV": {"r²SCAN+rVV10": 6.51, "HSE06-D3(BJ)": 8.09}, "band_edges_from_the_vacuum_eV": {"r²SCAN+rVV10": {"highest_filled": -10.42, "lowest_empty": -3.9}, "HSE06-D3(BJ)": {"highest_filled": -11.54, "lowest_empty": -3.45}}, "dipole_e_Å": 0.31}, {"state": "the arriving gas", "is": "a molecule of AlC₆H₁₅", "lengths_Å": {"Al106–C114": 1.96}, "stiff_vibrations_per_cm": [1432, 2979, 3008], "bonded_neighbours_Å": {"Al106": "C121 1.96, C107 1.96, C114 1.96", "C114": "H117 1.10, H116 1.10, C115 1.53, Al106 1.96"}, "bader_charges_e": {"Al106": 2.32, "C114": -0.7}, "homo_lumo_gap_eV": {"r²SCAN+rVV10": 5.06, "HSE06-D3(BJ)": 5.73}}, {"state": "the path's start", "is": "a minimum", "energy_eV": -1.55, "lengths_Å": {"C114–Hf101": 2.34, "Al106–F58": 1.83, "Al106–C114": 2.21, "F58–Hf101": 2.09}, "stiff_vibrations_per_cm": [1435, 2926, 2954], "bonded_neighbours_Å": {"F58": "Al106 1.83, Hf101 2.09", "Hf101": "F29 1.88, F58 2.09, F43 2.12, F81 2.12, F64 2.14, F40 2.15, C114 2.34", "Al106": "F58 1.83, C107 1.95, C121 1.96, C114 2.21", "C114": "H116 1.10, H117 1.11, C115 1.54, Al106 2.21, Hf101 2.34"}, "bader_charges_e": {"F58": -0.83, "Hf101": 2.81, "Al106": 2.4, "C114": -0.71, "sum over the atoms from the gas": 0.31}, "gap_eV": {"r²SCAN+rVV10": 2.86, "HSE06-D3(BJ)": 3.93}, "dipole_e_Å": 0.69, "other_bonds_since_the_reactants": "F31–Hf95 parted"}, {"state": "the saddle", "is": "a saddle", "energy_eV": -1.47, "lengths_Å": {"C114–Hf101": 2.29, "Al106–F58": 1.82, "Al106–C114": 2.35, "F58–Hf101": 2.11}, "angles_deg": {"Al106–C114–Hf101": 83, "F58–Hf101–C114": 76, "C114–Al106–F58": 80, "Hf101–F58–Al106": 102}, "imaginary_wavenumber_per_cm": 64, "stiff_vibrations_per_cm": [1429, 2908, 2976], "bonded_neighbours_Å": {"F58": "Al106 1.82, Hf101 2.11", "Hf101": "F29 1.88, F58 2.11, F81 2.13, F43 2.14, F64 2.15, F40 2.17, C114 2.29", "Al106": "F58 1.82, C107 1.95, C121 1.96, C114 2.35", "C114": "H116 1.10, H117 1.11, C115 1.53, Hf101 2.29, Al106 2.35"}, "bader_charges_e": {"F58": -0.84, "Hf101": 2.8, "Al106": 2.41, "C114": -0.65}, "gap_eV": {"r²SCAN+rVV10": 2.85, "HSE06-D3(BJ)": 3.92}, "dipole_e_Å": 0.62, "other_bonds_since_the_reactants": "F31–Hf95 parted"}, {"state": "the path's end", "is": "a minimum", "energy_eV": -1.85, "lengths_Å": {"C114–Hf101": 2.2, "Al106–F58": 1.79, "Al106–C114": 3.81, "F58–Hf101": 2.11}, "stiff_vibrations_per_cm": [1428, 3017, 3065], "bonded_neighbours_Å": {"F58": "Al106 1.79, Hf101 2.11", "Hf101": "F29 1.88, F58 2.11, F43 2.15, F64 2.17, F40 2.18, F81 2.26, C114 2.20", "Al106": "F58 1.79, F46 1.87, C107 1.95, C121 1.95", "C114": "H116 1.09, H117 1.10, C115 1.54, Hf101 2.20"}, "bader_charges_e": {"F58": -0.85, "Hf101": 2.74, "Al106": 2.45, "C114": -0.44}, "gap_eV": {"r²SCAN+rVV10": 2.79, "HSE06-D3(BJ)": 3.86}, "dipole_e_Å": 0.5, "other_bonds_since_the_reactants": "F46–Al106 formed, and F31–Hf95 parted"}, {"state": "the surface after the step", "is": "a minimum", "lengths_Å": {"C114–Hf101": 2.17}, "stiff_vibrations_per_cm": [1390, 2975, 3030], "bonded_neighbours_Å": {"Hf101": "F29 1.88, F81 2.06, F40 2.08, F43 2.12, F64 2.22, C114 2.17", "C114": "H117 1.10, H116 1.10, C115 1.54, Hf101 2.17"}, "bader_charges_e": {"Hf101": 2.72, "C114": -0.51}, "gap_eV": {"r²SCAN+rVV10": 3.16, "HSE06-D3(BJ)": 4.27}, "band_edges_from_the_vacuum_eV": {"r²SCAN+rVV10": {"highest_filled": -6.91, "lowest_empty": -3.75}, "HSE06-D3(BJ)": {"highest_filled": -7.57, "lowest_empty": -3.3}}, "dipole_e_Å": 0.39, "other_bonds_since_the_reactants": "F31–Hf95 parted"}, {"state": "the leaving gas", "is": "a molecule of AlC₄H₁₀F", "lengths_Å": {"Al106–F58": 1.66}, "bonded_neighbours_Å": {"F58": "Al106 1.66", "Al106": "F58 1.66, C107 1.95, C121 1.95"}, "bader_charges_e": {"F58": -0.89, "Al106": 2.39}, "homo_lumo_gap_eV": {"r²SCAN+rVV10": 5.49, "HSE06-D3(BJ)": 6.04}}]}, "structures": {"about": "Positions in Å of the reacting groups and the atoms that hold them, with the vacuum along +z. The minima and saddles are r²SCAN+rVV10's. The slab is periodic in its plane, so two bonded atoms may be printed a cell apart.", "the path's start": "F29 11.58 6.23 16.09; F40 10.16 8.56 15.56; F43 10.80 7.25 13.63; F46 7.17 2.36 16.59; F58 8.58 4.83 15.77; F64 8.30 6.90 13.96; F81 10.51 4.82 14.15; Hf101 9.86 6.44 15.35; Al106 8.67 4.81 17.60; C107 7.09 4.55 18.71; C108 5.74 5.10 18.25; H109 7.36 5.01 19.67; H110 7.00 3.48 18.93; H111 5.38 4.58 17.36; H112 5.79 6.17 17.98; H113 4.97 5.01 19.01; C114 8.90 7.00 17.42; C115 9.89 7.64 18.41; H116 7.99 6.73 17.98; H117 8.42 7.79 16.81; H118 10.79 8.02 17.92; H119 10.23 6.89 19.13; H120 9.44 8.46 18.97; C121 10.38 3.94 17.99; C122 10.65 2.71 17.10; H123 10.34 3.62 19.04; H124 11.23 4.63 17.93; H125 9.86 1.96 17.19; H126 11.59 2.21 17.36; H127 10.72 2.97 16.04", "the saddle": "F29 11.49 6.19 16.18; F40 10.15 8.53 15.58; F43 10.80 7.24 13.64; F46 7.29 2.58 16.46; F58 8.41 4.85 15.55; F64 8.30 6.95 13.92; F81 10.53 4.79 14.17; Hf101 9.81 6.41 15.35; Al106 8.39 4.58 17.35; C107 6.93 4.49 18.64; C108 5.56 5.10 18.32; H109 7.33 4.97 19.55; H110 6.81 3.44 18.92; H111 5.08 4.57 17.49; H112 5.63 6.15 18.03; H113 4.88 5.05 19.17; C114 8.73 6.90 17.30; C115 9.60 7.49 18.42; H116 7.79 6.54 17.75; H117 8.28 7.72 16.71; H118 10.51 7.95 18.04; H119 9.92 6.70 19.10; H120 9.07 8.24 19.01; C121 10.13 3.73 17.68; C122 9.98 2.37 18.40; H123 10.77 4.39 18.28; H124 10.68 3.58 16.75; H125 9.47 2.48 19.36; H126 10.95 1.91 18.59; H127 9.39 1.67 17.80", "the path's end": "F29 11.30 6.11 16.55; F40 10.34 8.61 15.71; F43 10.86 7.29 13.75; F46 7.26 2.59 16.44; F58 8.87 4.71 16.01; F64 8.33 6.81 13.90; F81 10.52 4.83 14.13; Hf101 9.82 6.51 15.46; Al106 8.60 3.53 17.34; C107 7.60 4.28 18.83; C108 6.11 4.55 18.57; H109 8.09 5.20 19.18; H110 7.70 3.59 19.68; H111 5.57 3.63 18.33; H112 5.96 5.23 17.73; H113 5.62 4.99 19.44; C114 8.36 7.31 16.90; C115 8.94 7.78 18.24; H116 7.54 6.60 17.07; H117 7.91 8.17 16.39; H118 9.67 8.58 18.11; H119 9.44 6.98 18.78; H120 8.15 8.17 18.90; C121 10.10 2.30 17.35; C122 9.72 0.87 17.78; H123 10.88 2.68 18.02; H124 10.58 2.27 16.36; H125 9.25 0.85 18.76; H126 10.59 0.21 17.84; H127 9.02 0.40 17.08", "the deeper bound state": "F29 11.33 6.32 16.50; F36 6.47 9.35 16.41; F40 10.25 8.68 15.71; F43 10.90 7.27 13.75; F58 8.28 7.36 16.51; F64 8.36 6.85 13.86; F81 10.55 4.90 14.12; Hf101 9.80 6.44 15.42; Al106 7.46 8.43 17.69; C107 6.11 7.43 18.66; C108 4.89 8.28 19.05; H109 6.55 6.99 19.56; H110 5.77 6.57 18.06; H111 5.17 9.14 19.67; H112 4.15 7.71 19.61; H113 4.37 8.67 18.17; C114 8.83 4.64 16.24; C115 8.76 4.60 17.77; H116 9.33 3.74 15.88; H117 7.81 4.62 15.82; H118 8.19 5.45 18.18; H119 9.76 4.63 18.21; H120 8.27 3.70 18.14; C121 8.75 9.75 18.31; C122 8.82 11.04 17.48; H123 9.74 9.28 18.33; H124 8.55 10.01 19.36; H125 7.93 11.65 17.62; H126 8.88 10.83 16.41; H127 9.68 11.67 17.74"}, "notes_on_the_results": {"doubts": ["This path leaves the surface 0.20 eV above its lowest form, so its reaction energy, and any rise to its products, overstate what the exchange has to cost."]}, "run_times": ["search for a molecule's low forms with the learned potential OrbMol-v2, 2 runs (16 to 22 atoms): 86 to 101 s each on 8 vCPUs (AMD EPYC).", "search for the step's paths with the learned potential PET-MAD and D3(BJ) (127 atoms): 19,054 s on 16 vCPUs (AMD EPYC).", "r²SCAN+rVV10 relaxation, with the learned potential PET-MAD choosing the steps, 20 runs (105 to 127 atoms): 44 to 402 s each on 16 vCPUs (AMD EPYC, AMD EPYC 9755, Intel Xeon, Intel Xeon 6975P-C, Intel Xeon Platinum 8259CL).", "r²SCAN+rVV10 single point, with a search for lower electronic states, 26 runs (105 to 127 atoms): 84 to 387 s each on 16 vCPUs (AMD EPYC, AMD EPYC 9755, Intel Xeon, Intel Xeon 6975P-C, Intel Xeon Platinum 8259CL).", "r²SCAN+rVV10 relaxation of a molecule in the DFT code, with the learned potential PET-MAD choosing the steps, 3 runs (16 to 22 atoms): 39 to 105 s each on 8 vCPUs (AMD EPYC, Intel Xeon).", "r²SCAN+rVV10 single point of a molecule in the DFT code, with a search for lower electronic states, 5 runs (16 to 22 atoms): 48 to 118 s each on 8 vCPUs (AMD EPYC, Intel Xeon).", "r²SCAN+rVV10 search for saddles and their ends in the DFT code, with the learned potential PET-MAD choosing the steps (127 atoms): 1,723 s on 16 vCPUs (AMD EPYC).", "rev-vdW-DF2 single point of a molecule in the DFT code, with a search for lower electronic states, 4 runs (16 to 22 atoms): 55 to 99 s each on 8 vCPUs (AMD EPYC, Intel Xeon).", "RPBE single point of a molecule in the DFT code, with a search for lower electronic states, 4 runs (16 to 22 atoms): 22 to 29 s each on 8 vCPUs (AMD EPYC, Intel Xeon).", "HSE06-D3(BJ) single point of a molecule in the DFT code, with a search for lower electronic states (22 atoms): 39 s on 16 vCPUs (AMD EPYC).", "ωB97M-V single point of a molecule in the DFT code, with a search for lower electronic states (22 atoms): 91 s on 16 vCPUs (AMD EPYC).", "HSE06-D3(BJ) single point of a molecule in the DFT code, with a search for lower electronic states (16 atoms): 125 s on 8 vCPUs (Intel Xeon).", "ωB97M-V single point of a molecule in the DFT code, with a search for lower electronic states (16 atoms): 188 s on 8 vCPUs (Intel Xeon).", "rev-vdW-DF2 single point, with a search for lower electronic states, 5 runs (105 to 127 atoms): 50 to 155 s each on 16 vCPUs (AMD EPYC, AMD EPYC 9755, Intel Xeon).", "RPBE single point, with a search for lower electronic states, 5 runs (105 to 127 atoms): 32 to 119 s each on 16 vCPUs (AMD EPYC, AMD EPYC 9755, Intel Xeon).", "HSE06-D3(BJ) single point, with a search for lower electronic states, 2 runs (105 atoms): 20 to 21 s each on one H200.", "ωB97M-V single point, with a search for lower electronic states, 2 runs (105 atoms): 39 to 47 s each on one H200.", "rev-vdW-DF2 single points on 4 structures in the DFT code, with a search for lower electronic states, 2 runs (127 atoms): 438 to 461 s each on 16 vCPUs (Intel Xeon, Intel Xeon 6975P-C).", "RPBE single points on 4 structures in the DFT code, with a search for lower electronic states, 2 runs (127 atoms): 371 to 471 s each on 16 vCPUs (AMD EPYC 9755, Intel Xeon).", "HSE06-D3(BJ) single points on 4 structures in the DFT code, with a search for lower electronic states, 2 runs (127 atoms): 82 to 85 s each on one H100.", "ωB97M-V single points on 4 structures in the DFT code, with a search for lower electronic states, 2 runs (127 atoms): 196 to 246 s each on one H100.", "r²SCAN+rVV10 force constants by finite differences in the DFT code, 9 runs (105 to 127 atoms): 620 to 2,696 s each on 16 vCPUs (AMD EPYC, AMD EPYC 9755, Intel Xeon, Intel Xeon 6975P-C, Intel Xeon Platinum 8488C).", "r²SCAN+rVV10 force constants by finite differences in the DFT code, 3 runs (16 to 22 atoms): 202 to 989 s each on 8 vCPUs (Intel Xeon).", "search for bound states with the learned potential PET-MAD and D3(BJ), 2 runs (127 atoms): 349 to 411 s each on 16 vCPUs (AMD EPYC, Intel Xeon).", "HSE06-D3(BJ) single point, with a search for lower electronic states, 3 runs (111 to 127 atoms): 22 to 30 s each on one H100.", "ωB97M-V single point, with a search for lower electronic states, 3 runs (111 to 127 atoms): 54 to 68 s each on one H100.", "r²SCAN+rVV10 search for a saddle and its ends in the DFT code, with the learned potential PET-MAD choosing the steps (127 atoms): 449 s on 16 vCPUs (AMD EPYC).", "search for low forms with the learned potential PET-MAD and D3(BJ), 3 runs (100 to 111 atoms): 1,200 to 2,073 s each on 16 vCPUs (Intel Xeon).", "search for low forms with the learned potential PET-MAD and D3(BJ) (105 atoms): 1,984 s on 32 vCPUs (AMD EPYC).", "r²SCAN+rVV10 relaxation of a molecule in the DFT code, with the learned potential OrbMol-v2 choosing the steps, 2 runs (16 to 22 atoms): 45 to 56 s each on 16 vCPUs (AMD EPYC).", "HSE06-D3(BJ) single point of a molecule in the DFT code, with a search for lower electronic states, 2 runs (16 to 22 atoms): 11 to 19 s each on one H200.", "ωB97M-V single point of a molecule in the DFT code, with a search for lower electronic states, 2 runs (16 to 22 atoms): 24 to 29 s each on one H200."]}